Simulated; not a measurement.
{"layers_of": "CN", "formula": "CN", "series": "Only the coverage changes.", "face": "CoSi(100)", "about": "Part of a network of reactions for the thermal atomic layer deposition of CoSi on itself. The slab was cut from the crystal at rev-vdW-DF2's lattice (a = 4.419 Å), and is 7.5 Å thick, with its lowest 50% of atoms held and Co and Si outermost. In rev-vdW-DF2 it had the lowest surface energy, by only 1 to 3%, of 29 endings of 6 low-index faces that aren't polar, each in its smallest cell, at chemical potentials midway between those of the film's equilibria with its two neighbouring solids. In rev-vdW-DF2's tests of this slab with Cl, CO and an adatom, a finer k-mesh than the energies' moved an energy of adsorption by up to 0.008 eV (0.5%), a wider cell (where the site was the same) by 0.005 eV (0.3%), and more held layers by 0.01 eV (0.7%), where the percentages are of those energies' mean size. The clean slab has no moment in rev-vdW-DF2, but r²SCAN+rVV10 has a magnetic state that is 20 meV an atom lower, which isn't used.", "method": "Plane-wave PAW DFT in our DFT code. rev-vdW-DF2 made the structures and vibrations, from starts that learned potentials proposed, and r²SCAN+rVV10, optB88-vdW and RPBE are single points on those structures. optB88-vdW is close kin to rev-vdW-DF2, so their agreement shows little. RPBE has no dispersion, so it binds large fragments too weakly, to the slab and to each other. A star marks what is adsorbed. Energies are electronic, with no zero-point energy unless they say so. PET-MAD ran with D3 dispersion. The slab is Co48Si48, with its lowest 48 atoms held, in a cell of 1.17 nm² by 25 Å, with a dipole correction. Its k-mesh is 2×2 shifted for structures and 3×3 for energies, which are extrapolated from a Gaussian smearing of 0.2 eV. Each energy had a search for lower electronic states. rev-vdW-DF2's also tested for a magnet, and the other methods have spin only where it found one. Each layer is the lowest that was found with every copy whole and touching the slab, and with no atom of the slab over about 1.8 Å from its site. It has to repeat with the cell, so an order that doesn't fit is missed. Copies may not come within bonding distance, of about 1.25 single bonds, except by metal, Si or B atoms, or as bare P. Nothing here tests a layer against breaking up, or against a compound of the film.", "known_errors": ["Against 9 binding energies of H, O and small molecules on Ru, Rh and Ir, derived from measurements, the mean absolute error was 0.33 eV (29% of the mean size) in rev-vdW-DF2, 0.49 (43%) in r²SCAN+rVV10, 0.33 (29%) in optB88-vdW and 0.29 (25%) in RPBE. In rev-vdW-DF2, all of them were too strong. RPBE's error is mostly that of NH₃ and two alkanes, which it binds too weakly or not at all. In rev-vdW-DF2, 7 differences between them of over 0.2 eV (0.61 on average) were 25% off, and 100% had the right sign. So rev-vdW-DF2 missed our pass mark (0.2 eV and 25%, with differences under 50% off and 85% right in sign). Trends between faces are barely tested. No measured case had a halogen, a precursor or a large ligand, or was on Mo or a compound.", "Against the 7 densest layers seen in vacuum on Ru and Rh, the mean absolute error was 0.10 of a layer (17% of the mean size) in rev-vdW-DF2, 0.14 (23%) in r²SCAN+rVV10, 0.10 (17%) in optB88-vdW and 0.08 (14%) in RPBE. Ours end where one more molecule binds by under 30 kT, partly at assumed temperatures, and Cl's and Br's were 56% and 31% too dense in rev-vdW-DF2, though slow sticking may limit the measured ones. Against 2 measured falls of binding with coverage on Ru, the mean absolute error was 0.18 eV (41% of the mean size) in rev-vdW-DF2, 0.15 (34%) in r²SCAN+rVV10, 0.18 (40%) in optB88-vdW and 0.07 (16%) in RPBE. So rev-vdW-DF2 met our pass mark (20% in the layers, and 0.2 eV and 50% in the falls). No measured case was of a large ligand, or on Mo or a compound.", "For 42 random fragments and faces, a search twice as long from another seed differed by 0.010 eV a copy on average over 216 counts (4% of their mean change with coverage), and 0.24 at worst, where no atom of the slab had moved by over 0.8 Å. Where one had, it was 0.037 eV a copy on average over 69 counts (11% of their mean change with coverage), and 0.23 at worst.", "In 54 random cases with no spin in the narrower cells, VASP's r²SCAN+rVV10 gave the changes in a copy's mean energy with coverage within 0.011 eV of this program's on average (2.4% of their mean size), and 0.05 eV at worst."], "search": "At each count the learned potential PET-MAD began 80 to 96 relaxations, of ordered and random arrangements and of changes to the lowest. Another learned potential also ranked the lowest, with short anneals. DFT relaxed up to 5 of each count, and a lower one may exist.", "reaction": "CH4(g) + NH3(g) → CN* + 3.5 H2(g)", "how_to_read": "A further copy's energy is the mean for those added since the row before. Structures have z from the clean slab's highest atom. Only the last listed copy vibrates, with everything else still, and it needn't be a typical one.", "clean_face_in_rev-vdW-DF2": {"sides_Å": [[12.5, 0.0], [-3.12, 9.37]], "repeats_of_its_smallest_cell": 6, "work_function_eV": 4.79, "highest_atoms_Å": "Si 7.82 3.70 -2.17; Si 10.94 0.57 -2.17; Si 1.57 3.70 -2.17; Si 4.69 0.57 -2.17; Si 4.69 6.82 -2.17; Si -1.56 6.82 -2.17; Co 5.61 4.66 -2.16; Co 8.74 1.54 -2.16; Co -0.64 4.66 -2.16; Co 2.48 1.54 -2.16; Co 2.48 7.79 -2.16; Co 8.73 7.79 -2.16; Co 4.73 2.49 -0.87; Co 4.74 8.74 -0.87; Co 10.98 2.49 -0.86; Co -1.52 8.74 -0.87; Co 1.61 5.62 -0.87; Co 7.86 5.61 -0.87; Si 6.86 1.55 -0.64; Si 6.86 7.79 -0.64; Si 0.61 1.55 -0.64; Si 0.61 7.80 -0.64; Si 3.73 4.67 -0.64; Si 9.98 4.67 -0.64; Si 6.35 4.07 0.00; Si 9.47 0.95 0.00; Si 0.10 4.08 0.00; Si 3.22 0.95 0.00; Si 3.22 7.20 0.00; Si 9.47 7.20 0.00; Co 8.46 3.07 -0.07; Co 8.46 9.32 -0.07; Co 2.21 3.08 -0.07; Co 2.21 9.33 -0.07; Co 5.34 6.20 -0.07; Co -0.91 6.20 -0.07"}, "layers": [{"copies": 1, "per_nm²": 0.9, "each_further_copy_eV": {"rev-vdW-DF2": 2.28, "r²SCAN+rVV10": 2.48, "optB88-vdW": 2.19, "RPBE": 2.73, "range": "0.54 eV, 22% of their mean size (0.29 eV without RPBE)", "signs": "agree"}, "in_rev-vdW-DF2": {"copies_by_their_bonds": {"C to 1 Co and 1 Si; N to 1 Si": 1}, "bonds_to_the_slab_Å": {"C–Co": "1.79", "C–Si": "2.12", "N–Si": "1.95"}, "mean_bader_charge_e": -0.96, "work_function_eV": 5.15, "largest_move_of_a_slab_atom_Å": 0.2, "the_last_copy's_wavenumbers_cm-1": "128 282 378 390 520 1763", "structure_Å": "C 10.74 0.24 1.50; N 9.72 0.68 2.00"}}, {"copies": 6, "per_nm²": 5.1, "each_further_copy_eV": {"rev-vdW-DF2": 2.44, "r²SCAN+rVV10": 2.67, "optB88-vdW": 2.35, "RPBE": 2.98, "range": "0.63 eV, 24% of their mean size (0.32 eV without RPBE)", "signs": "agree"}, "mean_of_all_copies_eV": {"rev-vdW-DF2": 2.41, "r²SCAN+rVV10": 2.64, "optB88-vdW": 2.32, "RPBE": 2.94}, "in_rev-vdW-DF2": {"copies_by_their_bonds": {"C to 1 Co and 1 Si; N to 1 Si": 5, "C to 2 Co and 1 Si; N to 1 Co and 1 Si": 1}, "bonds_to_the_slab_Å": {"C–Co": "1.79 to 2.15", "C–Si": "2.04 to 2.38", "N–Co": "2.14", "N–Si": "1.83 to 1.99"}, "to_the_nearest_other_copy_Å": "2.79 to 3.52", "mean_bader_charge_e": -0.93, "work_function_eV": 6.33, "largest_move_of_a_slab_atom_Å": 0.72, "the_last_copy_is_bonded": "C to 1 Co and 1 Si; N to 1 Si", "the_last_copy's_wavenumbers_cm-1": "136 277 367 383 518 1808", "structure_Å": "C 7.57 3.23 1.45; N 6.52 3.58 1.95; C 1.40 3.28 1.50; N 0.37 3.63 2.04; C 7.02 6.29 0.92; N 8.26 6.28 1.05; C 10.79 0.17 1.52; N 9.76 0.47 2.08; C -1.32 6.63 1.70; N -2.03 7.26 2.44; C 4.52 0.12 1.54; N 3.49 0.49 2.06"}}, {"copies": 8, "per_nm²": 6.8, "each_further_copy_eV": {"rev-vdW-DF2": 2.56, "r²SCAN+rVV10": 2.79, "optB88-vdW": 2.48, "RPBE": 3.25, "range": "0.77 eV, 28% of their mean size (0.31 eV without RPBE)", "signs": "agree"}, "mean_of_all_copies_eV": {"rev-vdW-DF2": 2.45, "r²SCAN+rVV10": 2.68, "optB88-vdW": 2.36, "RPBE": 3.02}, "in_rev-vdW-DF2": {"copies_by_their_bonds": {"C to 1 Co and 1 Si; N to 1 Si": 6, "C to 2 Co and 1 Si; N to 1 Co and 1 Si": 2}, "bonds_to_the_slab_Å": {"C–Co": "1.78 to 2.04", "C–Si": "2.02 to 2.31", "N–Co": "2.14 to 2.18", "N–Si": "1.83 to 2.02"}, "to_the_nearest_other_copy_Å": "2.78 to 3.44", "mean_bader_charge_e": -0.94, "work_function_eV": 6.33, "largest_move_of_a_slab_atom_Å": 0.8, "the_last_copy_is_bonded": "C to 1 Co and 1 Si; N to 1 Si", "the_last_copy's_wavenumbers_cm-1": "166 279 388 406 509 1855", "structure_Å": "C 7.64 3.27 1.46; N 6.60 3.56 2.01; C 1.40 3.30 1.52; N 0.37 3.65 2.06; C 7.16 0.04 0.84; N 8.37 0.01 1.06; C 7.17 6.33 0.76; N 8.38 6.28 1.02; C 11.25 0.46 1.71; N 10.54 1.07 2.48; C -1.26 6.65 1.69; N -1.96 7.30 2.44; C 4.36 0.14 1.58; N 3.33 0.48 2.10; C 4.35 6.32 1.52; N 3.31 6.65 2.02"}}, {"copies": 10, "per_nm²": 8.5, "mean_of_all_copies_eV": {"rev-vdW-DF2": 2.6, "r²SCAN+rVV10": 2.84, "optB88-vdW": 2.52, "RPBE": 3.2}, "in_rev-vdW-DF2": {"copies_by_their_bonds": {"C to 2 Co and 1 Si; N to 1 Co and 1 Si": 4, "C to 1 Co and 1 Si": 3, "C to 1 Co and 1 Si; N to 1 Si": 3}, "bonds_to_the_slab_Å": {"C–Co": "1.78 to 2.10", "C–Si": "2.09 to 2.33", "N–Co": "2.17 to 2.25", "N–Si": "1.82 to 1.96"}, "to_the_nearest_other_copy_Å": "2.59 to 3.07", "mean_bader_charge_e": -0.88, "work_function_eV": 7.07, "largest_move_of_a_slab_atom_Å": 1.08, "the_last_copy_is_bonded": "C to 1 Co and 1 Si", "the_last_copy's_wavenumbers_cm-1": "95 139 345 376 396 2079", "structure_Å": "C 8.33 3.15 1.80; N 8.19 3.18 2.96; C 1.17 3.26 1.53; N 0.13 3.60 2.02; C 7.18 0.12 0.84; N 8.39 0.16 1.08; C 0.75 6.27 0.83; N 1.94 6.21 1.16; C 7.03 6.24 0.80; N 8.22 6.27 1.13; C 11.26 0.44 1.62; N 10.61 1.10 2.41; C -1.60 6.76 1.82; N -1.99 7.21 2.84; C 4.36 0.08 1.51; N 3.31 0.40 2.00; C 3.97 3.18 0.91; N 5.17 3.15 1.19; C 4.66 6.59 1.79; N 4.30 6.89 2.87"}}, {"copies": 12, "per_nm²": 10.2, "mean_of_all_copies_eV": {"rev-vdW-DF2": 2.88, "r²SCAN+rVV10": 3.18, "optB88-vdW": 2.74, "RPBE": 3.46}, "in_rev-vdW-DF2": {"copies_by_their_bonds": {"C to 1 Co and 1 Si; N to 1 Si": 3, "C to 1 Si": 3, "C to 1 Co and 1 Si": 2, "C to 2 Co and 1 Si; N to 1 Co and 1 Si": 2, "C to 2 Co and 1 Si; N to 1 Si": 1, "C to 1 Co": 1}, "bonds_to_the_slab_Å": {"C–Co": "1.76 to 1.95", "C–Si": "1.84 to 2.30", "N–Co": "2.14 to 2.17", "N–Si": "1.77 to 1.92"}, "to_the_nearest_other_copy_Å": "2.58 to 3.13", "mean_bader_charge_e": -0.85, "work_function_eV": 7.99, "largest_move_of_a_slab_atom_Å": 1.26, "the_last_copy_is_bonded": "C to 1 Co and 1 Si", "the_last_copy's_wavenumbers_cm-1": "100 167 348 368 465 2043", "structure_Å": "C 5.35 1.95 0.85; N 5.69 2.72 1.75; C 4.99 6.43 1.75; N 4.39 7.18 2.46; C 8.79 0.68 1.98; N 8.22 0.62 2.99; C -1.24 6.57 1.68; N -1.84 7.24 2.47; C 2.67 3.65 1.55; N 3.00 4.09 2.59; C 8.54 3.57 1.67; N 7.95 4.14 2.56; C 8.46 9.31 1.83; N 8.41 9.11 2.99; C 7.39 6.45 0.62; N 8.58 6.48 0.96; C -0.42 3.51 1.97; N -0.95 3.29 2.99; C 2.49 0.76 2.01; N 2.06 0.72 3.10; C 1.12 6.36 0.65; N 2.32 6.42 0.92; C 2.04 8.98 1.97; N 1.88 8.65 3.09"}}, {"copies": 14, "per_nm²": 11.9, "mean_of_all_copies_eV": {"rev-vdW-DF2": 3.02, "r²SCAN+rVV10": 3.3, "optB88-vdW": 2.93, "RPBE": 3.63}, "in_rev-vdW-DF2": {"copies_by_their_bonds": {"C to 1 Co and 1 Si": 5, "C to 2 Co and 1 Si; N to 1 Co and 1 Si": 3, "C to 2 Co and 2 Si; N to 1 Co and 1 Si": 2, "C to 1 Si": 2, "C to 1 Co and 1 Si; N to 1 Si": 1, "C to 2 Co and 2 Si": 1}, "bonds_to_the_slab_Å": {"C–Co": "1.77 to 2.12", "C–Si": "1.83 to 2.38", "N–Co": "2.07 to 2.19", "N–Si": "1.77 to 1.96"}, "to_the_nearest_other_copy_Å": "2.59 to 2.79", "mean_bader_charge_e": -0.87, "work_function_eV": 8.31, "largest_move_of_a_slab_atom_Å": 1.36, "the_last_copy_is_bonded": "C to 1 Co and 1 Si", "the_last_copy's_wavenumbers_cm-1": "103 136 339 373 401 2070", "structure_Å": "C 0.82 0.09 0.82; N 2.01 0.08 1.11; C -1.66 6.65 1.76; N -2.04 6.99 2.81; C 6.95 6.36 0.71; N 8.15 6.37 1.09; C 3.51 1.78 2.85; N 3.44 2.31 3.88; C 1.56 8.78 1.90; N 1.21 8.36 2.94; C 6.76 4.82 2.98; N 6.77 5.29 4.05; C 1.34 3.32 1.49; N 0.37 3.75 2.05; C 0.72 6.25 0.69; N 1.92 6.14 1.01; C 10.45 3.20 0.93; N 9.95 3.70 1.90; C 4.53 6.67 1.73; N 4.14 6.87 2.82; C 3.89 9.42 0.76; N 5.09 9.26 1.02; C 4.05 3.44 0.68; N 5.23 3.30 1.05; C 7.74 2.35 1.87; N 7.27 1.98 2.88; C -4.74 9.71 1.81; N -5.16 10.00 2.87"}}, {"copies": 15, "per_nm²": 12.8, "mean_of_all_copies_eV": {"rev-vdW-DF2": 3.11, "r²SCAN+rVV10": 3.41, "optB88-vdW": 3.0, "RPBE": 3.73}, "in_rev-vdW-DF2": {"copies_by_their_bonds": {"C to 1 Co and 1 Si": 6, "C to 2 Co and 1 Si; N to 1 Co and 1 Si": 3, "C to 1 Si": 3, "C to 2 Co and 2 Si; N to 1 Co and 1 Si": 2, "C to 1 Co and 1 Si; N to 2 Co and 1 Si": 1}, "bonds_to_the_slab_Å": {"C–Co": "1.78 to 2.09", "C–Si": "1.83 to 2.38", "N–Co": "1.92 to 2.13", "N–Si": "1.77 to 1.82"}, "to_the_nearest_other_copy_Å": "2.68 to 2.75", "mean_bader_charge_e": -0.9, "work_function_eV": 8.61, "largest_move_of_a_slab_atom_Å": 1.28, "the_last_copy_is_bonded": "C to 1 Si", "the_last_copy's_wavenumbers_cm-1": "90 120 291 370 441 2183", "structure_Å": "C 0.81 0.19 0.72; N 2.02 0.15 1.05; C 4.65 6.73 1.77; N 4.17 7.00 2.81; C 7.02 0.08 0.82; N 8.22 -0.03 1.04; C -2.62 7.99 2.91; N -2.58 8.47 3.97; C 10.93 5.60 1.89; N 10.51 5.20 2.91; C 7.75 2.52 1.85; N 7.30 2.12 2.87; C 5.14 3.34 0.75; N 3.94 3.69 0.50; C 1.49 3.37 1.74; N 1.06 3.69 2.79; C 10.85 0.43 1.74; N 10.42 0.71 2.80; C 6.78 4.93 2.87; N 6.87 5.42 3.93; C 7.14 6.55 0.69; N 8.35 6.43 1.00; C 10.15 3.19 0.80; N 11.35 3.06 1.02; C 4.60 -0.57 1.86; N 4.16 -0.96 2.88; C 0.81 6.26 0.83; N 2.01 6.14 1.08; C 3.83 1.96 2.70; N 4.15 2.55 3.66"}}, {"copies": 16, "per_nm²": 13.7, "mean_of_all_copies_eV": {"rev-vdW-DF2": 3.47, "r²SCAN+rVV10": 3.78, "optB88-vdW": 3.39, "RPBE": 4.12}, "in_rev-vdW-DF2": {"copies_by_their_bonds": {"C to 1 Co and 1 Si": 8, "C to 2 Co and 1 Si": 4, "C to 1 Si": 2, "C to 2 Co and 1 Si; N to 1 Co and 1 Si": 2}, "bonds_to_the_slab_Å": {"C–Co": "1.79 to 2.17", "C–Si": "1.85 to 2.42", "N–Co": "2.21", "N–Si": "1.77"}, "to_the_nearest_other_copy_Å": "2.30 to 2.57", "mean_bader_charge_e": -0.62, "work_function_eV": 9.08, "largest_move_of_a_slab_atom_Å": 0.34, "the_last_copy_is_bonded": "C to 1 Co and 1 Si", "the_last_copy's_wavenumbers_cm-1": "156 236 293 372 421 2038", "structure_Å": "C 0.85 5.86 0.87; N 0.29 5.86 1.93; C 7.10 5.86 0.87; N 6.54 5.86 1.93; C 3.26 1.06 2.16; N 3.49 1.32 3.27; C 9.51 1.06 2.16; N 9.74 1.32 3.27; C 8.32 8.23 1.58; N 8.18 7.87 2.69; C 2.07 8.23 1.58; N 1.93 7.87 2.69; C -1.22 8.23 1.06; N -1.11 8.23 2.24; C 5.03 8.23 1.06; N 5.14 8.23 2.24; C 10.15 3.18 0.72; N 11.32 3.28 1.09; C 3.90 3.18 0.72; N 5.07 3.28 1.09; C 10.25 5.81 1.56; N 9.72 5.53 2.57; C 4.00 5.81 1.56; N 3.47 5.53 2.56; C 7.90 3.41 1.79; N 7.65 3.60 2.92; C 1.65 3.41 1.79; N 1.39 3.60 2.91; C 6.17 0.93 1.37; N 6.48 1.23 2.47; C -0.08 0.93 1.37; N 0.23 1.23 2.47"}}], "denser_layers": "With 17 copies DFT's relaxations left no such layer: one of the slab's atoms left its site (1 start). Beyond 15 in the cell further copies bind over 3.5 eV more weakly than a lone one in rev-vdW-DF2, so those rows are forced packings. A real layer may saturate well before that, or take up more by rebuilding the face further.", "unevenness": "In rev-vdW-DF2 these counts lie above patches of a thinner and a denser layer: 12 (0.45 eV a cell). Either the copies gather into islands, or the denser layer rebuilds the face, or the cell or the search missed a lower arrangement.", "lower_structures": ["In rev-vdW-DF2, with 12 in the cell, a start in which one of the slab's atoms left its site ended 0.76 eV a cell lower, so that layer is at best metastable.", "In rev-vdW-DF2, with 14 in the cell, a start in which one of the slab's atoms left its site ended 1.20 eV a cell lower, so that layer is at best metastable.", "In rev-vdW-DF2, with 15 in the cell, a start in which one of the slab's atoms left its site ended 3.00 eV a cell lower, so that layer is at best metastable.", "In rev-vdW-DF2, with 16 in the cell, a start in which two copies came within bonding distance ended 7.36 eV a cell lower, so that layer is at best metastable."], "whether_the_methods_agree_on_further_copies": {"margin_eV": 0.05, "on_each_member's_sign": {"agree": 3, "disagree": 0}, "on_each_pair's_order": {"agree": 3, "disagree": 0}}, "doubts": ["Some of these results are doubtful; see the notes after them."], "notes_on_the_results": {"doubts": ["With 10, 12, 14, 15 in the cell, atoms of the slab move by up to 1.4 Å, which the listed structures don't show. So those energies include a lifting of atoms or a rebuilding of the face, which wasn't searched for itself. They can lie several eV a cell above the lowest, so no further copy's energy is listed between such a row and the next."]}, "run_times": ["a search for a fragment's layers with the learned potential PET-MAD (132 atoms): 6,802 s on 16 vCPUs (AMD EPYC).", "anneals by molecular dynamics, and relaxations with a learned potential, and not DFT, 10 runs (98 to 132 atoms): 119 to 201 s each on one shared H100.", "relaxations with a learned potential, and not DFT, 10 runs (98 to 132 atoms): 1 to 5 s each on one shared H100.", "rev-vdW-DF2 relaxation of a slab in our DFT code, 39 runs (96 to 132 atoms): 26 to 983 s each on 16 vCPUs (AMD EPYC).", "rev-vdW-DF2 single point on a slab in our DFT code, with a search for lower electronic states, 10 runs (96 to 128 atoms): 18 to 759 s each on 16 vCPUs (AMD EPYC).", "r²SCAN+rVV10 single point on a slab in our DFT code, with a search for lower electronic states, 9 runs (96 to 128 atoms): 169 to 258 s each on 16 vCPUs (AMD EPYC).", "optB88-vdW single point on a slab in our DFT code, with a search for lower electronic states, 9 runs (96 to 128 atoms): 42 to 91 s each on 16 vCPUs (AMD EPYC).", "RPBE single point on a slab in our DFT code, with a search for lower electronic states, 9 runs (96 to 128 atoms): 36 to 78 s each on 16 vCPUs (AMD EPYC, Intel Xeon).", "rev-vdW-DF2 force constants of an adsorbate by finite differences in our DFT code, 8 runs (98 to 128 atoms): 232 to 317 s each on 16 vCPUs (AMD EPYC)."]}